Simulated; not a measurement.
{"formula": "LaNi2Ga4", "space_group": "Pnma", "property": "plasma frequency and Fermi velocity", "method": {"name": "r²SCAN", "program": "The DFT code and BoltzTraP2 26.3.1", "known_error": "In our tests on 28 metals, its plasma frequencies missed the measured ones by 13% in the median and were mostly too high, most of all in the magnets Fe and FeSn, at 1.7 and 2.6 times the measured."}, "notes": ["BoltzTraP2 interpolated the bands from 1440 irreducible k-points. The sums over the Fermi surface are at 300 K, without spin–orbit coupling. The plasma frequency is Drude's, unscreened. All electrons are taken to have one mean free path λ, which isn't calculated. Correlations that make electrons heavier are left out."], "structure": {"cell": {"a": 16.839, "b": 4.061, "c": 6.913}, "sites": [["La", "4c", 0.119, 0.25, 0.0194], ["Ni", "4c", 0.2352, 0.25, 0.5511], ["Ni", "4c", 0.4654, 0.25, 0.8556], ["Ga", "4c", 0.097, 0.25, 0.5057], ["Ga", "4c", 0.2956, 0.25, 0.2354], ["Ga", "4c", 0.3125, 0.25, 0.8497], ["Ga", "4c", 0.4625, 0.25, 0.2264]], "relaxed_in": "r²SCAN", "starting_structure": "a calculated one from the Alexandria database"}, "values": {"plasma_frequency_eV": 3.59, "rms_fermi_velocity_1e5_m_per_s": 4.78, "resistivity_times_mean_free_path_1e-16_ohm_m2": 19.1, "lowest_plasma_frequency_eV": 2.6, "highest_plasma_frequency_eV": 4.98, "resistivity_times_mean_free_path_along_best_axis_1e-16_ohm_m2": 10.5, "resistivity_times_mean_free_path_along_worst_axis_1e-16_ohm_m2": 32.2}, "ground_state": {"method": "r²SCAN", "program": "dft", "energy_above_hull_meV_per_atom": 18, "magnetic_order": "none"}, "notes_on_the_results": {"notes": ["The plasma frequency is 4.98 eV along b, 2.64 along a and 2.60 along c, with a root mean square of 3.59. On their own k-mesh, these sums have 0.36 states per eV and atom at the Fermi level.", "The resistivity times λ is 10.5 × 10⁻¹⁶ Ω m² along b, 32.2 along a and 32.2 along c, with a harmonic mean of 19.1."]}, "run_times": {"this_property": ["r²SCAN single point with band energies, 11 runs (28 atoms, 100 k-points): from 42 s (bands at 42 k-points) to 7.0 min (bands at 320 k-points) on 16 vCPUs (Intel Xeon), summing to 30 min.", "BoltzTraP2, band interpolation and Boltzmann transport, 5 runs (28 atoms, 14 bands): from 2 s (96 irreducible k-points) to 12 s (1,440 irreducible k-points) on 4 vCPUs (AMD EPYC), summing to 25 s.", "Together these used 7.9 vCPU-hours."]}}